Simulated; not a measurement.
{"formula": "Na3Bi3PaTe8", "space_group": "R-3m", "property": "relaxed structure and formation energy", "method": {"name": "r²SCAN+rVV10", "program": "dft", "known_error": "On compounds of Pa to Cm in our tests, with or without rVV10, it missed over 50 measured formation enthalpies by 0.07 to 0.08 eV per atom and 147 volumes by 2.2% on average. Its competing phases and elements may have used any of our builds. Put on one zero, their energies agreed within 0.13 meV per atom in nine of ten, but about one magnetic run in fifty ended in another state."}, "notes": ["A learned potential took the relaxation's first steps, and DFT finished it. No distortion of lower symmetry was looked for, except any that an order of spins or orbitals brings, so the crystal may be unstable against one.", "The values with spin–orbit coupling rest on a further run, with no atom moved and the spins started along c. All the others leave it out. With Pa to Cm we haven't tested the coupling's effect on the formation energy against measurement, and it can differ much between functionals and between programs.", "The hull is built from a list of measured and predicted phases of these elements, in the same method. Most of those were relaxed by a learned potential and then loosely by DFT, which in a few left the potential's cell as it was.", "In our tests the cohesive energies of Th to Cm missed by up to 1 eV per atom.", "Without spin–orbit coupling, which lowers free atoms of Tl, Pb, Bi and Po, the cohesive energy is too high.", "A label such as Te1 counts that element's sites, in the structure's order.", "Our list of phases has no other structure of this formula, so none was compared.", "Few compounds of Pa have been made, so a missing competing phase is likelier than usual.", "A partly filled 5f shell has several states in r²SCAN, and a calculation can end in one that is up to 0.1 eV per atom above the lowest, with another gap and another ranking of the magnetic orders.", "The moments on protactinium are the spins alone, without the orbital moment, which opposes the spin and is usually as large or larger. The real moments on protactinium, and their order, may be quite different, or they may vanish.", "Protactinium has no stable isotope, so this crystal is radioactive.", "Its gap is called direct or indirect in the zone of the magnetic cell, which is twice as large as the crystal's primitive cell and folds its bands.", "With moments on an open 5f shell, the gap in r²SCAN+rVV10 was typically one to two thirds of HSE06's in our tests, both without spin–orbit coupling, which may narrow them.", "With spin–orbit coupling a gap in r²SCAN+rVV10 is usually too narrow, so it needn't be nearer the real one than the gap without.", "r²SCAN+rVV10 can choose the wrong magnetic order, or give one to a crystal that really has none."], "caution": "Some of these results are doubtful; see the notes after them.", "structure": {"cell": {"a": 8.902, "c": 22.448}, "sites": [["Na", "9d", 0.5, 0, 0.5], ["Bi", "9e", 0.5, 0, 0], ["Pa", "3a", 0, 0, 0], ["Te", "6c", 0, 0, 0.2528], ["Te", "18h", 0.1656, 0.8344, 0.0796]], "relaxed_in": "r²SCAN+rVV10", "before_relaxation": {"source": "a calculated one from the Alexandria database", "space_group": "R-3m", "cell": {"a": 9.012, "c": 22.973}, "sites": [["Na", "9d", 0.5, 0, 0.5], ["Bi", "9e", 0.5, 0, 0], ["Pa", "3a", 0, 0, 0], ["Te", "6c", 0, 0, 0.2545], ["Te", "18h", 0.1627, 0.8373, 0.077]]}}, "values": {"formation_energy_eV_per_atom": -0.702, "energy_above_hull_meV_per_atom": 25, "cohesive_energy_eV_per_atom": 3.23, "band_gap_eV": 0.55, "gap_is_direct": false, "least_direct_gap_eV": 0.56, "density_g_per_cm3": 6.3, "volume_Å3_per_atom": 34.23, "magnetic_order": "antiferromagnetic", "kind_of_order_is_decided_in_this_method": false, "net_moment_μB_per_formula_unit": 0.0, "formation_energy_with_spin_orbit_eV_per_atom": -0.65, "band_gap_with_spin_orbit_eV": 0.0, "dimensions_of_bonding": 3, "is_polar": false, "nearest_neighbours_Å": {"Pa–Te": 3.12, "Bi–Te": 3.14, "Na–Te": 3.22}, "neighbours": {"Na": "6 Te at 3.22 Å [NaTe₆ octahedron, angles 87 to 93°]", "Bi": "6 Te at 3.14 Å [BiTe₆ octahedron]", "Pa": "6 Te at 3.12 Å [PaTe₆ octahedron]", "Te1": "3 Bi at 3.14 Å and 3 Na at 3.22 Å", "Te2": "1 Pa at 3.12 Å, 2 Bi at 3.14 Å and 2 Na at 3.22 Å"}, "lowest_mixture_of_other_formulas": [{"formula": "Na2PaTe3", "space_group": "C2/m", "share_of_atoms": 0.4, "formation_energy_eV_per_atom": -1.164, "structure_is_from": "Alexandria"}, {"formula": "Bi2Te3", "space_group": "R-3m", "share_of_atoms": 0.333, "formation_energy_eV_per_atom": -0.268, "structure_is_from": "the Materials Project"}, {"formula": "NaBiTe2", "space_group": "R-3m", "share_of_atoms": 0.267, "formation_energy_eV_per_atom": -0.643, "structure_is_from": "the Materials Project"}], "energy_above_that_mixture_meV_per_atom": 25}, "notes_on_the_results": {"notes": ["Through its 6 Te, Na shares edges with 4 Na, 4 Bi and 2 Pa, and corners with 6 Bi. Through its 6 Te, Bi shares edges with 4 Na, 4 Bi and 2 Pa, and corners with 6 Na. Through its 6 Te, Pa shares edges with 6 Na and 6 Bi.", "The formation energy is relative to bcc Na, rhombohedral Bi, tetragonal Pa and trigonal Te.", "The magnetic order is undecided, since the lowest states are too close to rank with confidence.", "With spin–orbit coupling any gap is at most 0.03 eV."]}, "run_times": {"relaxation_and_ground_state": ["The learned potential PET-MAD, first guess at the structure, which DFT may not use (15 atoms): 18 s on 4 vCPUs (Intel Xeon).", "r²SCAN+rVV10 single point, 2 runs (15 atoms, spin-polarised): 74 s (3×3×3 k-mesh, light settings) and 94 s (16 k-points) on 4 vCPUs (Intel Xeon).", "r²SCAN+rVV10 single point, 3 runs (spin-polarised): from 17 s (15 atoms, 4×4×4 k-mesh, light settings) to 3.4 min (30 atoms, 32 k-points, light settings) on 16 vCPUs, summing to 5.2 min.", "r²SCAN+rVV10 relaxation (15 atoms, 108 k-points, spin-polarised, 9 steps): 7.0 min on 16 vCPUs (Intel Xeon).", "r²SCAN+rVV10 single point (15 atoms, 4×4×4 k-mesh, light settings): 19 s on 4 vCPUs (Intel Xeon).", "r²SCAN+rVV10 single point, 6 runs (spin-polarised): from 6 s (15 atoms, 3×3×3 k-mesh, light settings) to 69 s (30 atoms, 36 k-points) on 16 vCPUs, summing to 3.7 min.", "r²SCAN+rVV10 relaxation, 2 runs (spin-polarised): 26 s (15 atoms, 48 k-points, 6 steps) and 74 s (30 atoms, 24 k-points, 4 steps) on 16 vCPUs.", "r²SCAN+rVV10 single point with band energies, 3 runs (30 atoms, spin-polarised): from 37 s (18 k-points, bands at 11 k-points) to 4.3 min (36 k-points, bands at 71 k-points) on 16 vCPUs (Intel Xeon), summing to 7.0 min.", "r²SCAN+rVV10+SOC single point with band energies (30 atoms, 18 k-points, bands at 11 k-points): 3.6 min on 16 vCPUs (Intel Xeon).", "Together these used 7.8 vCPU-hours."]}}